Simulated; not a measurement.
{"formula": "BiN2F3", "space_group": "P2_1/m", "property": "Seebeck coefficient against doping and temperature", "of": {"carriers": "electrons"}, "method": {"name": "Boltzmann equation at a constant relaxation time, on HSE06's bands with spin–orbit coupling, as our own script fitted them to its levels and r²SCAN's", "program": "The DFT code and BoltzTraP2 26.3.1", "known_error": "In our only tests with gaps over 1 eV in r²SCAN, on three oxides and TiCoSb, whose gaps reach 2.2 eV, it fell short of all 14 measured coefficients, typically by a third."}, "notes": ["BoltzTraP2 interpolated the bands from 462 k-points that symmetry leaves distinct, and misses further points near the edges by about 2 meV.", "Each mass is that of one parabolic band with as many electrons and the same conductivity or Seebeck coefficient.", "While one sign of carrier conducts, the coefficient depends on how the relaxation time changes with energy, and not on its length. The second set of values has scattering in proportion to the density of states, which in doped crystals missed measurements by more, nearly always falling short, and sometimes had the wrong sign.", "The highest power factor is sought among the dopings of 10¹⁷ to 10²¹ per cm³ that give the coefficient the carriers' own sign, and leave the Fermi level within 0.5 eV of the gap.", "Doping only moves the Fermi level in the static crystal's bands, which is crude at 10²¹ per cm³. Phonon drag and polarons are left out, and whether the crystal can be so doped or so heated isn't calculated.", "The remaining notes are on the crystal's structure and ground state.", "Without spin–orbit coupling, the gap in r²SCAN+rVV10 of a compound of Pb, Bi or Po can be far wider than the real one, as it is in PbTe and Bi₂Te₃.", "With spin–orbit coupling a gap in r²SCAN+rVV10 is usually too narrow, so it needn't be nearer the real one than the gap without."], "caution": "Some of these results are doubtful; see the notes after them.", "values": {"net_doping_per_cm3": [1e+18, 1e+19, 1e+20, 1e+21], "seebeck_coefficient_microvolt_per_K": {"300 K": [-686, -488, -292, -111], "600 K": [-748, -549, -351, -152], "900 K": [-773, -575, -376, -175]}, "seebeck_coefficient_with_scattering_by_density_of_states_microvolt_per_K": {"300 K": [-641, -443, -250, -95], "600 K": [-737, -539, -343, -161], "900 K": [-785, -587, -389, -197]}, "seebeck_coefficient_by_axis_microvolt_per_K": {"best conducting": {"300 K": [-691, -493, -297, -116], "600 K": [-753, -554, -356, -156], "900 K": [-778, -580, -381, -179]}, "second": {"300 K": [-657, -459, -261, -67], "600 K": [-702, -504, -305, -100], "900 K": [-722, -524, -325, -118]}, "third": {"300 K": [-658, -460, -262, -79], "600 K": [-714, -516, -317, -118], "900 K": [-739, -541, -342, -140]}}, "conductivity_over_relaxation_time_1e18_per_ohm_m_s": {"300 K": [0.018, 0.18, 1.8, 17], "600 K": [0.016, 0.16, 1.6, 15], "900 K": [0.014, 0.14, 1.4, 13]}, "conductivity_over_relaxation_time_by_axis_1e18_per_ohm_m_s": {"best conducting": {"300 K": [0.046, 0.46, 4.6, 45], "600 K": [0.043, 0.43, 4.2, 41], "900 K": [0.039, 0.39, 3.9, 37]}, "second": {"300 K": [0.0057, 0.057, 0.56, 4.1], "600 K": [0.0038, 0.037, 0.37, 2.8], "900 K": [0.0027, 0.027, 0.26, 2.1]}, "third": {"300 K": [0.0023, 0.023, 0.23, 1.7], "600 K": [0.0016, 0.016, 0.16, 1.3], "900 K": [0.0012, 0.012, 0.12, 1.0]}}, "fermi_level_above_the_conduction_band_bottom_eV": {"300 K": [-0.14, -0.08, -0.02, 0.07], "600 K": [-0.34, -0.22, -0.1, 0.04], "900 K": [-0.55, -0.37, -0.19, 0.01]}, "conductivity_mass_in_electron_masses": {"300 K": [1.6, 1.6, 1.6, 1.7], "600 K": [1.8, 1.8, 1.8, 1.9], "900 K": [2.0, 2.0, 2.0, 2.1]}, "seebeck_mass_in_electron_masses": {"300 K": [4.5, 4.4, 4.4, 4.1], "600 K": [3.6, 3.6, 3.5, 3.1], "900 K": [2.9, 2.9, 2.9, 2.6]}, "highest_power_factor_over_relaxation_time_1e10_W_per_m_K2_s": {"300 K": 23, "600 K": 36, "900 K": 41}, "doping_at_that_power_factor_per_cm3": {"300 K": 5e+20, "600 K": 7e+20, "900 K": 9e+20}, "seebeck_coefficient_at_that_power_factor_microvolt_per_K": {"300 K": -156, "600 K": -182, "900 K": -189}, "gap_of_these_bands_eV": 5.59}, "structure": {"cell": {"a": 4.421, "b": 7.145, "c": 6.659, "beta": 86.03}, "sites": [["Bi", "2e", -0.0869, 0.25, 0.0629], ["N", "2e", 0.257, 0.25, 0.4631], ["N", "2e", 0.4801, 0.25, 0.5246], ["F", "2e", 0.399, 0.25, -0.0042], ["F", "4f", -0.0654, 0.0556, 0.8206]], "relaxed_in": "r²SCAN+rVV10", "starting_structure": "a calculated one from the Alexandria database"}, "ground_state": {"method": "r²SCAN+rVV10", "program": "dft", "energy_above_hull_meV_per_atom": 102, "magnetic_order": "none"}, "notes_on_the_results": {"notes": ["The bands are r²SCAN's, corrected by a fit to HSE06's own levels at 48 k-points. Near the edges the fit misses a point that is left out of it by about 3 meV, on average.", "The bands have a gap of 5.59 eV, against a gap of 4.75 eV in r²SCAN with spin–orbit coupling.", "Within 0.3 eV of their bottom, the conduction bands have minima at a point near k = (0.37, 0, 0) (2 valleys). Here k is in the reciprocal axes of the conventional cell. Valleys with a barrier of under 15 meV between them count as one.", "The values without an axis are for grains of all orientations side by side. In so low a symmetry the axes are the conductivity's principal ones, which are found anew at each doping and temperature. It can conduct under 5% as well along the third as it does at best, so the coefficient there is of little use.", "The remaining notes are on the crystal's structure and ground state.", "The crystal's relaxation moved far from the starting structure."]}, "run_times": {"this_property": ["r²SCAN single point, 2 runs (12 atoms): 8 s (48 k-points) and 14 s (200 k-points) on 4 vCPUs (AMD EPYC).", "r²SCAN single point with band energies (12 atoms, 48 k-points, bands at 120 k-points): 10 s on 16 vCPUs (AMD EPYC).", "r²SCAN single point with band energies, 2 runs (12 atoms, 48 k-points): 9 s (bands at 27 k-points) and 9 s (bands at 15 k-points) on 4 vCPUs (AMD EPYC).", "r²SCAN+SOC single point with band energies, 7 runs (12 atoms, 48 k-points): from 10 s (bands at 8 k-points) to 75 s (bands at 127 k-points) on 16 vCPUs, summing to 3.4 min.", "Gaussian-process model of a hybrid's correction to the bands, 3 runs: 2 s each on 4 vCPUs (AMD EPYC), summing to 6 s.", "HSE06+SOC single point with band energies, 2 runs (12 atoms, 20 k-points, light settings): 2.8 min (bands at 17 k-points) and 2.9 min (bands at 22 k-points) on 16 vCPUs (Intel Xeon).", "BoltzTraP2, band interpolation and Boltzmann transport (12 atoms, 4 bands, 462 irreducible k-points): 6 s on 4 vCPUs (AMD EPYC).", "BoltzTraP2, band interpolation and search for valleys (12 atoms, 4 bands, 462 irreducible k-points): 4 s on 4 vCPUs (AMD EPYC).", "Together these used 2.5 vCPU-hours."]}}